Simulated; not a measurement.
{"formula": "K2NaInBr4", "space_group": "P2/m", "property": "relaxed structure and formation energy", "method": {"name": "r²SCAN+rVV10", "program": "dft"}, "notes": ["A learned potential took the relaxation's first steps, and DFT finished it. No distortion of lower symmetry was looked for, except any that an order of spins or orbitals brings, so the crystal may be unstable against one.", "The hull is built from a list of measured and predicted phases of these elements, in the same method. Most of those were relaxed by a learned potential and then loosely by DFT, which in a few left the potential's cell as it was.", "A label such as K1 counts that element's sites, in the structure's order.", "The formation energy is relative to bcc K, bcc Na, fcc In and solid Br₂.", "Our list of phases has no other structure of this formula, so none was compared.", "The gap of a halide in r²SCAN+rVV10 is typically 25 to 35% too narrow, by our tests."], "values": {"formation_energy_eV_per_atom": -1.583, "energy_above_hull_meV_per_atom": 42, "cohesive_energy_eV_per_atom": 3.03, "band_gap_eV": 3.13, "gap_is_direct": false, "least_direct_gap_eV": 3.26, "density_g_per_cm3": 3.37, "volume_Å3_per_atom": 33.01, "magnetic_order": "none", "dimensions_of_bonding": 3, "is_polar": false, "nearest_neighbours_Å": {"Na–Br": 3.06, "K–Br": 3.19, "In–Br": 3.24}, "neighbours": {"K1": "6 Br at 3.19 Å [KBr₆ octahedron, angles 86 to 94°]", "K2": "6 Br (4 at 3.33 and 2 at 3.35 Å) [KBr₆ octahedron, angles 85 to 95°]", "Na": "6 Br (2 at 3.06 and 4 at 3.10 Å) [NaBr₆ octahedron, angles 86 to 94°]", "In": "6 Br at 3.24 Å [InBr₆ octahedron, angles 84 to 96°]", "Br1": "2 Na at 3.10 Å, 3 K (1 at 3.19 and 2 at 3.33 Å) and 1 In at 3.24 Å", "Br2": "1 Na at 3.06 Å, 3 K (2 at 3.19 and 1 at 3.35 Å) and 2 In at 3.24 Å"}, "lowest_mixture_of_other_formulas": [{"formula": "KBr", "space_group": "Fm-3m", "share_of_atoms": 0.5, "formation_energy_eV_per_atom": -1.979, "structure_is_from": "the Materials Project"}, {"formula": "InBr", "space_group": "Cmcm", "share_of_atoms": 0.25, "formation_energy_eV_per_atom": -0.741, "structure_is_from": "the Materials Project"}, {"formula": "NaBr", "space_group": "Fm-3m", "share_of_atoms": 0.25, "formation_energy_eV_per_atom": -1.8, "structure_is_from": "the Materials Project"}], "energy_above_that_mixture_meV_per_atom": 42}, "structure": {"cell": {"a": 7.772, "b": 4.516, "c": 7.966, "beta": 109.18}, "sites": [["K", "1a", 0, 0, 0], ["K", "1f", 0, 0.5, 0.5], ["Na", "1e", 0.5, 0.5, 0], ["In", "1g", 0.5, 0, 0.5], ["Br", "2m", 0.2663, 0, 0.7694], ["Br", "2n", 0.2575, 0.5, 0.2349]], "relaxed_in": "r²SCAN+rVV10", "before_relaxation": {"source": "a calculated one from the Alexandria database", "space_group": "P2/m", "cell": {"a": 7.976, "b": 4.631, "c": 8.077, "beta": 109.31}, "sites": [["K", "1a", 0, 0, 0], ["K", "1f", 0, 0.5, 0.5], ["Na", "1e", 0.5, 0.5, 0], ["In", "1g", 0.5, 0, 0.5], ["Br", "2m", 0.2653, 0, 0.7671], ["Br", "2n", 0.2589, 0.5, 0.2363]]}}, "notes_on_the_results": {"notes": ["Through its 6 Br, Na shares edges with 2 Na and 4 In. Through its 6 Br, In shares edges with 4 Na and 2 In. That count leaves out K.", "No moments survive from a start with parallel spins.", "The band gap is indirect, from the zone-boundary point k = (0, 0, 0.5) to the zone-boundary point k = (0.5, 0, 0). The least direct gap lies at the zone-boundary point k = (0.5, 0, 0). Here k is in the reciprocal axes of the conventional cell."], "on_the_method": {"known_error": "On compounds with a large volume per atom in our tests, it missed measured formation enthalpies by 0.06 eV per atom and volumes by 1.7% on average. Its competing phases and elements may have used any of our builds. Put on one zero, their energies agreed within 0.13 meV per atom in nine of ten, but about one magnetic run in fifty ended in another state."}}, "run_times": {"relaxation_and_ground_state": ["The learned potential PET-MAD, first guess at the structure, which DFT may not use (8 atoms): 8 s on 4 vCPUs (Intel Xeon).", "r²SCAN+rVV10 single point (8 atoms, 32 k-points, spin-polarised): 7 s on 4 vCPUs (AMD EPYC).", "r²SCAN+rVV10 relaxation (8 atoms, 32 k-points, 5 steps): 12 s on 4 vCPUs (Intel Xeon).", "r²SCAN+rVV10 relaxation (8 atoms, 144 k-points, 2 steps): 5 s on 16 vCPUs (AMD EPYC).", "r²SCAN+rVV10 single point with band energies (8 atoms, 32 k-points, bands at 96 k-points): 6 s on 16 vCPUs (Intel Xeon).", "r²SCAN+rVV10 single point with band energies (8 atoms, 32 k-points, bands at 19 k-points): 9 s on 4 vCPUs (Intel Xeon).", "Together these used 5.3 vCPU-minutes."]}}